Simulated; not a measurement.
{"formula": "TiTcBe4", "space_group": "F-43m", "property": "magnetic ground state among collinear orders", "method": {"name": "r²SCAN", "program": "dft", "known_error": "On metals with no moment on V to Ni or in an f shell in our tests, it told rightly whether a magnet has a net moment or is an antiferromagnet in 4 of 7, gave moments to 7 of 18 that have no magnetic order, and made weak magnets' moments several times too large. Its competing phases and elements may have used any of our builds. Put on one zero, their energies agreed within 0.13 meV per atom in nine of ten, but about one magnetic run in fifty ended in another state."}, "notes": ["The moments are spins alone, and a site's is that within a sphere whose radius is about 0.4 of its atom's shortest bond."], "caution": "Some of these results are doubtful; see the notes after them.", "values": {"magnetic_order": "ferromagnetic", "kind_of_order_is_decided_in_this_method": false, "net_moment_μB_per_formula_unit": 0.15, "magnetisation_T": 0.028, "site_moments_μB": {"Tc": 0.08}, "spin_polarisation_at_fermi_level_percent": -11}, "structure": {"cell": {"a": 6.254}, "sites": [["Ti", "4a", 0, 0, 0], ["Tc", "4c", 0.25, 0.25, 0.25], ["Be", "16e", 0.6236, 0.6236, 0.6236]], "relaxed_in": "r²SCAN", "starting_structure": "a calculated one from the Open Quantum Materials Database"}, "ground_state": {"method": "r²SCAN", "program": "dft", "energy_above_hull_meV_per_atom": 0}, "notes_on_the_results": {"notes": ["The polarisation is averaged over about 0.1 eV, and is negative since it favours the minority spin.", "The magnetic order is undecided, since the lowest states are too close to rank with confidence. The values are for one of them. DFT often gives a metal weak moments that the real one lacks, so this one's may not be real.", "This is the lowest state found from five collinear starts. With the full k-points, and relaxed only where that promised a gain, the best other state, which has no moments, lies 0.5 meV per Tc higher."]}}